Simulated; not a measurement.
{"formula": "Ag2ZnSiO4", "space_group": "Pc", "property": "Seebeck coefficient against doping and temperature", "of": {"carriers": "holes"}, "method": {"name": "Boltzmann equation at a constant relaxation time, on r²SCAN's bands with spin–orbit coupling", "program": "The DFT code and BoltzTraP2 26.3.1", "known_error": "In our tests on 18 doped crystals with gaps under 1 eV in r²SCAN, it missed 76 measured coefficients by 24 μV/K in the median, and nine in ten by under 100."}, "notes": ["BoltzTraP2 interpolated the bands from 246 k-points that symmetry leaves distinct, and misses further points near the edges by about 1 meV.", "Each mass is that of one parabolic band with as many holes and the same conductivity or Seebeck coefficient. Those are of the holes alone, and count the undoped crystal's own among them.", "The values without an axis are for grains of all orientations side by side. In so low a symmetry the axes are the conductivity's principal ones, which are found anew at each doping and temperature.", "While one sign of carrier conducts, the coefficient depends on how the relaxation time changes with energy, and not on its length. The second set of values has scattering in proportion to the density of states, which in doped crystals missed measurements by more, nearly always falling short, and sometimes had the wrong sign.", "Doping only moves the Fermi level in the static crystal's bands, which is crude at 10²¹ per cm³. Phonon drag and polarons are left out, and whether the crystal can be so doped or so heated isn't calculated.", "The remaining notes are on the crystal's structure and ground state.", "r²SCAN puts Cu's and Ag's filled d levels too high, so such a compound's gap is typically 0.8 to 1.5 eV too narrow, and can close."], "caution": "Some of these results are doubtful; see the notes after them.", "structure": {"cell": {"a": 5.468, "b": 5.454, "c": 8.779, "beta": 127.53}, "sites": [["Ag", "2a", 0, 0.1992, 0], ["Ag", "2a", 0.2194, 0.2986, 0.7348], ["Zn", "2a", 0.4805, 0.1912, 0.4919], ["Si", "2a", 0.7337, 0.3117, 0.2436], ["O", "2a", 0.0643, 0.2892, 0.2812], ["O", "2a", 0.4735, 0.154, 0.0509], ["O", "2a", 0.6248, 0.4012, 0.7109], ["O", "2a", 0.7683, 0.2069, 0.4305]], "relaxed_in": "r²SCAN", "starting_structure": "a measured one from the Crystallography Open Database"}, "values": {"net_doping_per_cm3": [1e+18, 1e+19, 1e+20, 1e+21], "seebeck_coefficient_microvolt_per_K": {"300 K": [759, 561, 364, 176], "600 K": [818, 626, 428, 230], "900 K": [-410, 531, 457, 260]}, "seebeck_coefficient_with_scattering_by_density_of_states_microvolt_per_K": {"300 K": [675, 477, 284, 121], "600 K": [221, 574, 384, 193], "900 K": [-565, -623, 300, 231]}, "seebeck_coefficient_by_axis_microvolt_per_K": {"best conducting": {"300 K": [758, 560, 364, 176], "600 K": [818, 623, 425, 227], "900 K": [-313, 571, 450, 252]}, "second": {"300 K": [765, 567, 369, 176], "600 K": [822, 635, 437, 240], "900 K": [-463, 488, 474, 278]}, "third": {"300 K": [756, 558, 361, 173], "600 K": [812, 626, 428, 230], "900 K": [-497, 447, 459, 264]}}, "conductivity_over_relaxation_time_1e18_per_ohm_m_s": {"300 K": [0.0051, 0.051, 0.5, 4.6], "600 K": [0.0035, 0.035, 0.34, 3.2], "900 K": [0.022, 0.028, 0.25, 2.4]}, "conductivity_over_relaxation_time_by_axis_1e18_per_ohm_m_s": {"best conducting": {"300 K": [0.0098, 0.098, 0.97, 8.7], "600 K": [0.0066, 0.066, 0.65, 6.1], "900 K": [0.028, 0.05, 0.47, 4.5]}, "second": {"300 K": [0.0031, 0.031, 0.31, 2.8], "600 K": [0.0022, 0.022, 0.22, 2.0], "900 K": [0.021, 0.02, 0.17, 1.6]}, "third": {"300 K": [0.0024, 0.024, 0.24, 2.1], "600 K": [0.0016, 0.016, 0.16, 1.5], "900 K": [0.018, 0.014, 0.12, 1.1]}}, "undoped_seebeck_coefficient_microvolt_per_K": {"600 K": -736, "900 K": -503}, "undoped_seebeck_coefficient_with_scattering_by_density_of_states_microvolt_per_K": {"600 K": -774, "900 K": -499}, "undoped_seebeck_coefficient_by_axis_microvolt_per_K": {"best conducting": {"600 K": -690, "900 K": -480}, "second": {"600 K": -758, "900 K": -512}, "third": {"600 K": -776, "900 K": -526}}, "undoped_conductivity_over_relaxation_time_1e18_per_ohm_m_s": {"600 K": 0.001, "900 K": 0.043}, "undoped_conductivity_over_relaxation_time_by_axis_1e18_per_ohm_m_s": {"best conducting": {"600 K": 0.0012, "900 K": 0.051}, "second": {"600 K": 0.00098, "900 K": 0.043}, "third": {"600 K": 0.00083, "900 K": 0.036}}, "undoped_carriers_of_each_sign_per_cm3": {"600 K": 1.3e+16, "900 K": 5.7e+17}, "fermi_level_below_the_valence_band_top_eV": {"300 K": [-0.16, -0.1, -0.04, 0.03], "600 K": [-0.39, -0.27, -0.15, -0.03], "900 K": [-0.62, -0.46, -0.28, -0.1]}, "conductivity_mass_in_electron_masses": {"300 K": [5.5, 5.5, 5.6, 6.2], "600 K": [8.2, 8.2, 8.2, 8.7], "900 K": [11, 11, 11, 12]}, "seebeck_mass_in_electron_masses": {"300 K": [7.8, 7.8, 7.9, 7.7], "600 K": [6.5, 6.5, 6.5, 6.2], "900 K": [5.5, 5.5, 5.5, 5.3]}, "highest_power_factor_over_relaxation_time_1e10_W_per_m_K2_s": {"300 K": 14, "600 K": 17, "900 K": 16}, "doping_at_that_power_factor_per_cm3": {"300 K": 1e+21, "600 K": 1e+21, "900 K": 1e+21}, "seebeck_coefficient_at_that_power_factor_microvolt_per_K": {"300 K": 176, "600 K": 230, "900 K": 260}, "gap_of_these_bands_eV": 0.98}, "ground_state": {"method": "r²SCAN", "program": "dft", "energy_above_hull_meV_per_atom": 15, "magnetic_order": "none"}, "notes_on_the_results": {"notes": ["The undoped crystal's own electrons and holes change the coefficient by 10 μV/K or more up to 10¹⁹ per cm³ at 900 K, and the second set's often at heavier doping and lower temperature too. Those values, of which some even have their sign reversed, hang on the gap, and on giving electrons and holes the same relaxation time. r²SCAN usually makes a gap too narrow. HSE06 gives these bands a gap of 2.18 eV.", "The holes are so heavy that they may hop rather than move in bands, which the calculation assumes.", "The bands have a gap of 0.98 eV, against a gap of 1.05 eV without spin–orbit coupling.", "Within 0.3 eV of their top, the valence bands have maxima at a point near k = (0.15, 0.5, 0.23) (2 valleys, with one spin), at a point near k = (0.28, 0.35, 0.16) (2 valleys, with one spin, 0.03 eV lower), at the zone-boundary point k = (0.5, 0.5, 0) (one valley, with one spin, 0.08 eV lower), at the zone-boundary point k = (0.5, 0, 0) (one valley, 0.08 eV lower) and further off at other points. Here k is in the reciprocal axes of the conventional cell. Valleys with a barrier of under 15 meV between them count as one. Where the coupling parts the spins, a valley that is named for a point may lie beside it.", "The undoped values hang on the gap, and the coefficient above all on the assumption that electrons and holes have the same relaxation time. At 600 K they hold only for a perfect crystal, since a real one's defects can outnumber so few carriers. At 600 K the coefficient can be tens of μV/K off, since the sums count no state over 18 kT from the Fermi level. At 300 K the gap is too wide for the sums to give them.", "The highest power factor is sought among the dopings of 10¹⁷ to 10²¹ per cm³ that give the coefficient the carriers' own sign, and leave the Fermi level within 0.5 eV of the gap. At 300, 600 and 900 K it is still rising at one of those limits."]}, "run_times": {"this_property": ["r²SCAN+SOC single point with band energies, 3 runs (16 atoms, 54 k-points): from 83 s (bands at 63 k-points) to 2.1 min (bands at 177 k-points) on 16 vCPUs, summing to 5.5 min.", "BoltzTraP2, band interpolation and Boltzmann transport (16 atoms, 24 bands, 246 irreducible k-points): 12 s on 4 vCPUs (AMD EPYC).", "BoltzTraP2, band interpolation and search for valleys (16 atoms, 24 bands, 246 irreducible k-points): 4 s on 4 vCPUs (AMD EPYC).", "Together these used 88 vCPU-minutes."]}}